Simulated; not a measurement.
{"formula": "C14H12CdN8S2", "space_group": "P-1", "property": "band gap", "method": {"name": "HSE06, without phonons or spin–orbit coupling, but for the values that name the coupling", "program": "dft", "known_error": "In our tests on 150 semiconductors to which it gave 1 to 4 eV, HSE06 missed the measured gap by 0.3 eV on average, and was up to about 1 eV too narrow in ionic ones."}, "notes": ["Coordinates of k are in the reciprocal axes of the conventional cell."], "values": {"band_gap_eV": 3.01, "gap_type": "indirect", "valence_top_at": "zone-boundary point k = (0, 0.5, 0.5)", "conduction_bottom_at": "zone-boundary point k = (0.5, 0.5, 0)", "least_direct_gap_eV": 3.22, "least_direct_gap_at": "zone-boundary point k = (0.5, 0.5, 0.5)", "band_gap_with_spin_orbit_eV": 3.01}, "structure": {"cell": {"a": 5.959, "b": 7.328, "c": 10.306, "alpha": 70.77, "beta": 81.74, "gamma": 84.43}, "sites": [["Cd", "1a", 0, 0, 0], ["C", "2i", 0.1018, 0.2002, 0.3646], ["C", "2i", 0.1175, 0.1133, 0.2612], ["C", "2i", 0.2196, 0.7328, 0.8048], ["C", "2i", 0.2319, 0.6452, 0.703], ["C", "2i", 0.2733, 0.2885, 0.5461], ["C", "2i", 0.2771, 0.162, 0.4589], ["C", "2i", 0.5009, 0.2249, 0.8837], ["N", "2i", 0.0433, 0.8532, 0.8223], ["N", "2i", 0.0735, 0.6778, 0.6187], ["N", "2i", 0.319, 0.1648, 0.9096], ["N", "2i", 0.4196, 0.0179, 0.4554], ["H", "2i", 0.1236, 0.2634, 0.6236], ["H", "2i", 0.2607, 0.016, 0.2471], ["H", "2i", 0.252, 0.4403, 0.4834], ["H", "2i", 0.35, 0.7057, 0.8732], ["H", "2i", 0.375, 0.5472, 0.6893], ["H", "2i", 0.4258, 0.2608, 0.5976], ["S", "2i", 0.2485, 0.6853, 0.1584]], "relaxed_in": "r²SCAN+rVV10", "starting_structure": "a measured one from the Crystallography Open Database"}, "ground_state": {"method": "r²SCAN+rVV10", "program": "dft", "energy_above_hull_meV_per_atom": 273, "band_gap_eV": 2.07, "magnetic_order": "none"}, "notes_on_the_results": {"notes": ["Spin–orbit coupling doesn't change the gap in r²SCAN on this structure, and so is taken not to change HSE06's.", "The remaining notes are on the crystal's structure and ground state.", "Its volume ends 5% smaller than in the measured structure from which it began. The calculation leaves out thermal and zero-point expansion."]}, "run_times": {"this_property": ["HSE06 single point with band energies (37 atoms, 24 k-points, bands at 5 k-points): 37 s on 16 vCPUs (AMD EPYC).", "r²SCAN single point, 2 runs (37 atoms): 6 s (24 k-points) and 11 s (105 k-points) on 16 vCPUs (AMD EPYC).", "r²SCAN single point with band energies, 2 runs (37 atoms, 24 k-points): 12 s (bands at 46 k-points) and 21 s (bands at 106 k-points) on 16 vCPUs (AMD EPYC).", "r²SCAN+SOC single point with band energies (37 atoms, 24 k-points, with a search for the band edges over many further k-points): 24 s on 16 vCPUs (AMD EPYC).", "Together these used 30 vCPU-minutes.", "Of these, the runs added for a study of the band edges with spin–orbit coupling (methods run: r²SCAN, r²SCAN+SOC) used 20 vCPU-minutes.", "A calculation may also rest on runs that weren't added for it."]}}